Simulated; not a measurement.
{"formula": "TlMnIn2O6", "space_group": "P1", "property": "magnetic ground state among collinear orders", "method": {"name": "r²SCAN+U (U = 1.7 eV on Mn)", "program": "dft", "known_error": "On oxides and halides with a U in our tests, it told rightly whether a magnet has a net moment or is an antiferromagnet in 158 of 184, missed measured ordered moments by 0.3 μB on average, and gave an order to 10 of 11 that really have none. Its competing phases and elements may have used any of our builds. Put on one zero, their energies agreed within 0.13 meV per atom in nine of ten, but about one magnetic run in fifty ended in another state."}, "notes": ["The moments are spins alone, and a site's is that within a sphere whose radius is about 0.4 of its atom's shortest bond.", "A label such as O1 counts that element's sites, in the structure's order.", "The values with spin–orbit coupling rest on a further run, with no atom moved and the spins started along c. All the others leave it out.", "In our tests on oxides, the gap in r²SCAN with a U missed measured ones by 0.5 eV on average, and was about as often too wide as too narrow."], "caution": "Some of these results are doubtful; see the notes after them.", "values": {"magnetic_order": "antiferromagnetic", "kind_of_order_is_decided_in_this_method": true, "net_moment_μB_per_formula_unit": 0.0, "site_moments_μB": {"Mn": [3.38, -3.38], "O1": [0.03, -0.03], "O3": [0.03, -0.03], "O5": [0.03, -0.03], "O6": [0.03, -0.03]}, "with_spin_orbit": {"sizes_of_spin_moments_μB": {"Mn": 3.38}}, "without_it_on_the_same_k_points": {"sizes_of_spin_moments_μB": {"Mn": 3.38}}, "list_of_orders": [{"order": "the ground state's order (spins opposed in half of the Mn–Mn pairs at 5.43 Å, none at 5.71 Å and all at 5.74 Å)", "energy_meV_per_magnetic_atom": -3.3}, {"order": "spins opposed in half of the Mn–Mn pairs at 5.43 Å, none at 5.71 Å and none at 5.74 Å", "energy_meV_per_magnetic_atom": -3.3}, {"order": "spins opposed in half of the Mn–Mn pairs at 5.43 Å, all at 5.71 Å and none at 5.74 Å", "energy_meV_per_magnetic_atom": -2.7}, {"order": "spins opposed in half of the Mn–Mn pairs at 5.43 Å, all at 5.71 Å and all at 5.74 Å", "energy_meV_per_magnetic_atom": -2.6}, {"order": "parallel spins", "energy_meV_per_magnetic_atom": 0}, {"order": "spins opposed in all of the Mn–Mn pairs at 5.43 Å, none at 5.71 Å and all at 5.74 Å", "energy_meV_per_magnetic_atom": 0.2}]}, "structure": {"cell": {"a": 5.431, "b": 5.438, "c": 5.714, "alpha": 61.94, "beta": 63.63, "gamma": 61.63}, "sites": [["Tl", "1a", 0, 0, 0], ["Mn", "1a", 0.4813, 0.481, 0.5485], ["In", "1a", 0.2786, 0.2683, 0.1794], ["In", "1a", 0.7839, 0.7836, 0.6481], ["O", "1a", 0.0778, 0.6625, 0.8617], ["O", "1a", 0.2121, 0.5647, 0.3632], ["O", "1a", 0.4069, 0.1079, 0.8185], ["O", "1a", 0.5665, 0.8497, 0.3615], ["O", "1a", 0.6592, 0.4031, 0.827], ["O", "1a", 0.8831, 0.1789, 0.3385]], "relaxed_in": "r²SCAN+U (U = 1.7 eV on Mn)", "starting_structure": "a calculated one from the Alexandria database"}, "ground_state": {"method": "r²SCAN+U", "program": "dft", "energy_above_hull_meV_per_atom": 69}, "notes_on_the_results": {"notes": ["By their coarse meshes of k-points, the list's energies can be several meV off.", "Spins are opposed in half of the Mn–Mn pairs at 5.43 Å and in all at 5.57 Å. The spins form alternating (010) layers, 4.5 Å apart.", "This is the lowest state found from eight collinear starts. The list's distances and energies, per Mn, are from rougher runs with fewer k-points, on the structure relaxed from parallel spins. With the full k-points, and relaxed only where that promised a gain, this state lies 3.4 meV per Mn below parallel spins. Relaxing this order promised next to no gain, so its structure is the one to which the parallel start relaxed. The list leaves out further states, from +0.2 up.", "The electrons with a U may settle in several states, and this is the lowest that a search found in this cell."]}}